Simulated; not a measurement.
{"material": "amorphous Al₅₃Si₄₇ oxide", "family": "silicate glasses and oxynitrides", "design": {"base": "Al", "second": "Si", "second_percent": 47, "third": null, "third_percent": 0, "fourth": null, "fourth_percent": 0, "nitrogen": 0}, "nominal_atomic_percent": {"Al": 19.38, "O": 63.44, "Si": 17.18}, "method": "One cell of this glass, which learned potentials quenched from the melt and DFT then relaxed. One cell's values scatter about the glass's. Springs kept the hot anions from pairing. So fast a quench leaves more disorder than a real glass has, and the composition may really crystallise or unmix. VASP then calculated the cells in r²SCAN+rVV10 at one k-point, without spin. A cell counts as relaxed if no force is over 0.15 eV/Å. A learned potential proposes how the ions follow a strain or a field, and directions in which it slides are pinned. That can leave one cell's modulus a fifth too high. The moduli are Voigt's averages, an upper bound. Neighbours are counted within 1.32 times the cation's usual distance to its three nearest anions, and their means are over the cations. The mean bond length averages each kind of bond's median. The formation energy is from the elements' crystals and molecules, whose runs had their own cutoff and k-meshes, with no correction. The electrons' responses are plain r²SCAN's. The spectrum is of independent electrons on a finer mesh, with the empty bands raised by HSE06's shift. Tauc's line is fitted where α is 30,000 to 200,000 per cm, and no gap is given where it ends well below the cells' lowest transitions. The index is at 633 nm, from ε∞ in a finite field, with that spectrum's dispersion.", "check_against_measurements": {"summary": "Against measurements on dense films and bulk glasses of oxides and oxynitrides, this method's mean error, and its root-mean-square error in a change, were: density 1% low and 5% (45 cases); Young's modulus 18% low and 21% (29 cases); index 1% high and 3% (34 cases); dielectric constant κ 3% low and 37% (76 cases); Tauc gap 13% low and 23% (31 cases, and 1 with no value). Over amorphous materials of all sorts, they were 1% high and 2% for 50 bond lengths, and 1% high and 13% for 53 coordination numbers. No formation energy or thermal conductivity was compared.", "properties": {"density": {"bar": "met", "least_change_taken_as_resolved": "12%"}, "Young's modulus": {"bar": "missed, with an error in a change of 21% (23% among films), against a bar of 11% and 64% for predicting no change", "least_change_taken_as_resolved": "26%"}, "refractive index": {"bar": "missed, with an error in a change of 4.1% among films, against a bar of 3.5% and 19% for predicting no change", "least_change_taken_as_resolved": "7%"}, "dielectric constant κ": {"bar": "missed, with an error in a change of 37% (45% among films), against a bar of 15% and 90% for predicting no change", "least_change_taken_as_resolved": "45%"}, "Tauc gap": {"bar": "missed, with an error in a change of 23%, against a bar of 9% and 39% for predicting no change", "least_change_taken_as_resolved": "26%"}, "mean bond length": {"bar": "missed, with an error in a change of 2.7% among films, against a bar of 2% and 22% for predicting no change", "least_change_taken_as_resolved": "4%"}, "mean coordination number": {"bar": "missed, with an error in a change of 13% (15% among films), against a bar of 10% and 69% for predicting no change", "least_change_taken_as_resolved": "17%"}}}, "atoms_in_the_cell": {"Al": 18, "O": 61, "Si": 17}, "density_g_per_cm3": 2.583, "youngs_modulus_gpa": 94.225, "mean_coordination": 4.229, "mean_bond_length_angstrom": 1.717, "formation_energy_ev_per_atom": -3.047, "bulk_modulus_gpa": 64.961, "shear_modulus_gpa": 37.443, "failures": [], "structure_from_the_learned_potential": {"cubic_cell_side_angstrom": 10.786, "positions_angstrom": {"Al": [[9.661, 3.322, 9.332], [6.831, 8.963, 9.616], [7.624, 10.744, 4.067], [10.633, 0.308, 0.889], [7.676, 10.148, 1.048], [9.124, 0.527, 8.989], [6.318, 1.727, 7.671], [6.92, 3.106, 4.751], [2.109, 5.008, 2.823], [4.815, 1.057, 1.367], [0.45, 6.83, 7.911], [2.006, 4.271, 5.363], [2.148, 4.79, 10.069], [7.527, 9.979, 6.641], [0.954, 9.878, 8.736], [3.799, 7.161, 1.231], [6.444, 7.985, 2.244], [2.773, 7.68, 9.45]], "O": [[3.006, 5.506, 5.98], [3.586, 8.627, 10.752], [0.613, 1.83, 1.2], [7.193, 6.807, 3.29], [10.702, 10.776, 9.904], [5.61, 2.43, 9.053], [1.754, 5.545, 8.363], [4.872, 10.719, 2.676], [7.746, 0.568, 7.726], [0.683, 3.611, 9.841], [6.994, 7.078, 9.407], [2.465, 9.474, 2.826], [7.755, 4.646, 4.952], [8.917, 0.726, 1.364], [5.513, 6.643, 0.943], [4.305, 4.542, 7.936], [8.833, 10.081, 5.39], [7.555, 8.569, 7.671], [9.619, 3.92, 6.349], [1.463, 4.399, 1.304], [10.302, 1.411, 5.61], [7.906, 5.721, 0.555], [9.046, 4.986, 2.802], [6.381, 10.34, 5.309], [10.136, 2.049, 8.12], [9.554, 6.873, 8.361], [3.861, 0.522, 0.066], [6.561, 0.882, 0.808], [3.721, 7.176, 8.067], [4.731, 8.23, 2.665], [7.517, 3.222, 1.435], [3.976, 9.744, 4.938], [8.201, 10.069, 9.998], [1.281, 3.148, 6.432], [10.669, 10.188, 7.317], [3.418, 3.624, 10.139], [7.521, 9.601, 2.757], [7.031, 3.058, 6.619], [2.769, 6.349, 10.629], [5.427, 3.718, 4.186], [0.594, 10.043, 4.645], [7.495, 5.91, 6.994], [5.853, 4.746, 9.992], [5.362, 9.759, 9.197], [0.677, 7.056, 6.221], [6.776, 8.711, 0.63], [2.78, 3.641, 3.864], [9.403, 6.639, 4.774], [7.542, 1.665, 4.046], [8.576, 1.992, 10.024], [5.034, 0.788, 6.953], [2.685, 10.074, 8.852], [0.628, 7.717, 3.553], [3.037, 6.334, 2.513], [9.739, 3.888, 0.546], [8.479, 4.26, 8.529], [0.931, 5.256, 4.235], [4.211, 1.514, 4.654], [0.08, 9.801, 1.986], [4.323, 2.524, 2.1], [1.096, 8.108, 8.948]], "Si": [[10.379, 10.593, 5.762], [0.924, 9.272, 3.239], [7.865, 1.835, 0.707], [4.233, 2.817, 3.662], [10.566, 2.636, 6.628], [0.231, 6.697, 4.735], [8.007, 7.01, 8.034], [8.499, 4.514, 1.4], [6.49, 6.025, 10.624], [3.937, 10.056, 9.898], [4.002, 9.54, 3.301], [4.814, 0.249, 5.474], [3.293, 5.733, 7.516], [8.254, 5.848, 3.973], [4.764, 3.762, 9.297], [0.508, 3.297, 0.672], [8.109, 4.357, 6.904]]}}, "structure_relaxed_by_dft": {"cubic_cell_side_angstrom": 10.762, "positions_angstrom": {"Al": [[9.635, 3.316, 9.317], [6.825, 8.944, 9.584], [7.596, 10.714, 4.05], [10.609, 0.301, 0.879], [7.668, 10.113, 1.042], [9.104, 0.53, 8.967], [6.309, 1.719, 7.668], [6.896, 3.093, 4.748], [2.093, 5.013, 2.822], [4.809, 1.056, 1.362], [0.451, 6.815, 7.902], [2.004, 4.254, 5.352], [2.148, 4.783, 10.055], [7.501, 9.955, 6.624], [0.954, 9.859, 8.704], [3.788, 7.155, 1.225], [6.431, 7.965, 2.237], [2.772, 7.673, 9.425]], "O": [[3.016, 5.483, 5.959], [3.593, 8.616, 10.724], [0.62, 1.817, 1.2], [7.18, 6.785, 3.282], [10.684, 10.759, 9.871], [5.609, 2.407, 9.061], [1.757, 5.536, 8.343], [4.849, 10.701, 2.677], [7.729, 0.564, 7.709], [0.685, 3.605, 9.813], [6.972, 7.062, 9.384], [2.452, 9.452, 2.807], [7.748, 4.621, 4.943], [8.899, 0.727, 1.368], [5.495, 6.624, 0.949], [4.306, 4.518, 7.923], [8.8, 10.064, 5.368], [7.544, 8.552, 7.658], [9.613, 3.923, 6.342], [1.464, 4.397, 1.3], [10.273, 1.412, 5.588], [7.9, 5.722, 0.559], [9.05, 4.982, 2.801], [6.353, 10.312, 5.292], [10.106, 2.038, 8.105], [9.532, 6.848, 8.342], [3.848, 0.531, 0.063], [6.543, 0.872, 0.814], [3.729, 7.16, 8.051], [4.723, 8.21, 2.663], [7.498, 3.224, 1.441], [3.945, 9.724, 4.935], [8.191, 10.048, 9.979], [1.297, 3.129, 6.429], [10.645, 10.156, 7.29], [3.417, 3.617, 10.14], [7.5, 9.562, 2.748], [7.017, 3.04, 6.609], [2.77, 6.34, 10.602], [5.41, 3.724, 4.186], [0.589, 10.028, 4.615], [7.458, 5.895, 6.969], [5.857, 4.724, 9.976], [5.364, 9.751, 9.161], [0.689, 7.056, 6.216], [6.754, 8.685, 0.619], [2.769, 3.645, 3.843], [9.374, 6.62, 4.794], [7.5, 1.657, 4.021], [8.553, 1.989, 10.003], [5.017, 0.805, 6.936], [2.686, 10.044, 8.817], [0.603, 7.694, 3.542], [2.995, 6.357, 2.505], [9.723, 3.871, 0.546], [8.453, 4.257, 8.514], [0.924, 5.243, 4.24], [4.178, 1.521, 4.639], [0.066, 9.754, 1.956], [4.33, 2.531, 2.085], [1.094, 8.092, 8.938]], "Si": [[10.349, 10.568, 5.737], [0.911, 9.242, 3.217], [7.84, 1.834, 0.712], [4.219, 2.825, 3.646], [10.55, 2.627, 6.618], [0.227, 6.683, 4.738], [7.982, 6.985, 8.015], [8.491, 4.511, 1.401], [6.478, 6.013, 10.606], [3.939, 10.044, 9.864], [3.983, 9.512, 3.297], [4.79, 0.255, 5.459], [3.298, 5.716, 7.497], [8.24, 5.829, 3.972], [4.761, 3.743, 9.291], [0.518, 3.285, 0.67], [8.091, 4.348, 6.885]]}}, "run_times": ["melt and quench on the learned potential PET-MAD-S 1.6 (with VASP's single points, to correct its pressure), 6 runs (96 to 104 atoms): 4,921 to 7,424 s each on 4 vCPUs (AMD EPYC).", "r²SCAN+rVV10 relaxation in VASP, 6 runs (96 to 104 atoms): 183 to 392 s each on 16 vCPUs (AMD EPYC, Intel Xeon).", "r²SCAN response to a field in VASP, 4 runs (101 to 104 atoms): 513 to 1,303 s each on 16 vCPUs (AMD EPYC, Intel Xeon).", "r²SCAN+rVV10 force constants in VASP, 4 runs (101 to 104 atoms): 355 to 579 s each on 16 vCPUs (AMD EPYC).", "r²SCAN+rVV10 elastic constants in VASP, 6 runs (96 to 104 atoms): 469 to 1,072 s each on 16 vCPUs (AMD EPYC, Intel Xeon).", "HSE06 levels in VASP, 4 runs (101 to 104 atoms): 97 to 164 s each on 16 vCPUs (AMD EPYC, Intel Xeon).", "r²SCAN optical spectrum in VASP, 4 runs (101 to 104 atoms): 340 to 608 s each on 16 vCPUs (AMD EPYC).", "r²SCAN response to a field in VASP (again, by damped steps, as the Born charges had missed their sum rule) (104 atoms): 1,266 s on 16 vCPUs (Intel Xeon)."]}